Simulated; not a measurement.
{"formula": "Sc2Pd2Zn3", "space_group": "C2/m", "property": "electric field gradients and quadrupole couplings", "method": {"name": "r²SCAN", "program": "our DFT code", "known_error": "In our tests on 74 crystals, 83 quadrupole couplings of various elements lay typically 10% from the measured ones, and within 25% four times in five, though small ones can be far off."}, "notes": ["The gradients are for atoms at rest. Vzz is the tensor's principal value of largest size. A coupling is the size of eQVzz/h, for the isotope's tabulated quadrupole moment Q (Stone, IAEA, INDC(NDS)-0833, 2021). A site's number counts its element's sites in the structure's order.", "The gradient at Pd is what is left of large parts that cancel. In our repeats of gradients over 0.3 × 10²¹ V/m² that passed our other checks, our DFT code's and VASP's sizes differed by over a quarter at 3 of 36 sites of Pd and 12 of 55 of Pt."], "caution": "Some of these results are doubtful; see the notes after them.", "values": {"sites": {"Sc": {"Vzz_1e21_V_per_m2": -1.94, "asymmetry": 0.13, "Vzz_axis": "towards a neighbouring Pd", "isotope": "45Sc", "quadrupole_coupling_size_MHz": 10.3, "highest_NQR_line_MHz": 2.2}, "Pd": {"Vzz_1e21_V_per_m2": 10.1, "asymmetry": 0.09, "isotope": "105Pd", "quadrupole_coupling_size_MHz": 161, "highest_NQR_line_MHz": 48.3}, "Zn1": {"Vzz_1e21_V_per_m2": 8.96, "asymmetry": 0.31, "isotope": "67Zn", "quadrupole_coupling_size_MHz": 26.4, "highest_NQR_line_MHz": 7.79}, "Zn2": {"Vzz_1e21_V_per_m2": -2.29, "asymmetry": 0.12, "isotope": "67Zn", "quadrupole_coupling_size_MHz": 6.77, "highest_NQR_line_MHz": 2.02}}}, "structure": {"cell": {"a": 9.075, "b": 4.211, "c": 6.537, "beta": 110.22}, "sites": [["Sc", "4i", 0.3567, 0, 0.2335], ["Pd", "4i", 0.353, 0, 0.8012], ["Zn", "2a", 0, 0, 0], ["Zn", "4i", 0.1189, 0, 0.4368]], "relaxed_in": "r²SCAN", "starting_structure": "a calculated one from the Alexandria database"}, "ground_state": {"method": "r²SCAN", "program": "our DFT code", "energy_above_hull_meV_per_atom": 14, "magnetic_order": "none"}, "notes_on_the_results": {"notes": ["At Pd, Zn1 and Zn2, a coarser mesh of k-points may change the gradient by up to a quarter, or by 0.04 × 10²¹ V/m² where it is small."]}, "run_times": {"this_property": ["Our DFT code, r²SCAN single point with electric field gradients, 2 runs (7 atoms): 20 s (1,728 k-points) and 38 s (3,520 k-points) on 16 vCPUs (AMD EPYC)."]}}